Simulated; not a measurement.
{"formula": "RbCr(SO4)2", "space_group": "P-3", "property": "electric field gradients and quadrupole couplings", "method": {"name": "r²SCAN+U (U = 1 eV on Cr)", "program": "dft", "known_error": "In our tests on 74 crystals, none a known magnet or with a U, 83 quadrupole couplings lay typically 10% from the measured ones, but small ones can be far off, and in four salts with nearly degenerate d orbitals Fe's Mössbauer splittings were mostly 1.6 to 3 times too large."}, "notes": ["The gradients are for atoms at rest. Vzz is the tensor's principal value of largest size. A coupling is the size of eQVzz/h, for the isotope's tabulated quadrupole moment Q (Stone, IAEA, INDC(NDS)-0833, 2021). A site's number counts its element's sites in the structure's order.", "The gradients are those of the magnetic state, whose order, uneven filling of the orbitals or slight distortion can give a site a gradient or an asymmetry that the structure's symmetry forbids. Where it makes a site's atoms differ, the largest is given. An NQR line leaves out the hyperfine field of that order, which would split it.", "The remaining notes are on the crystal's structure and ground state.", "In our tests on oxides, the gap in r²SCAN with a U missed measured ones by 0.5 eV on average, and was about as often too wide as too narrow.", "r²SCAN+U can choose the wrong magnetic order, or give one to a crystal that really has none."], "caution": "The crystal's structure or ground state is in some doubt; see the notes after the results.", "values": {"sites": {"Rb": {"Vzz_1e21_V_per_m2": 4.16, "asymmetry": 0.0, "Vzz_axis": "along c", "isotope": "87Rb", "quadrupole_coupling_size_MHz": 13.4, "highest_NQR_line_MHz": 6.71}, "Cr": {"Vzz_1e21_V_per_m2": -0.81, "asymmetry": 0.0, "isotope": "53Cr", "quadrupole_coupling_size_MHz": 2.93, "highest_NQR_line_MHz": 1.46}, "S": {"Vzz_1e21_V_per_m2": -3.2, "asymmetry": 0.0, "isotope": "33S", "quadrupole_coupling_size_MHz": 5.37, "highest_NQR_line_MHz": 2.68}, "O1": {"Vzz_1e21_V_per_m2": 12.8, "asymmetry": 0.0, "isotope": "17O", "quadrupole_coupling_size_MHz": 7.94, "highest_NQR_line_MHz": 2.38}, "O2": {"Vzz_1e21_V_per_m2": 14.6, "asymmetry": 0.23, "isotope": "17O", "quadrupole_coupling_size_MHz": 9.05, "highest_NQR_line_MHz": 2.69}}}, "structure": {"cell": {"a": 4.8, "c": 8.377}, "sites": [["Rb", "1a", 0, 0, 0], ["Cr", "1b", 0, 0, 0.5], ["S", "2d", "1/3", "2/3", 0.3], ["O", "2d", "1/3", "2/3", 0.1268], ["O", "6g", 0.0626, 0.3569, 0.3592]], "relaxed_in": "r²SCAN+U (U = 1 eV on Cr)", "starting_structure": "a calculated one from the Open Quantum Materials Database"}, "ground_state": {"method": "r²SCAN+U", "program": "dft", "energy_above_hull_meV_per_atom": 0, "magnetic_order": "ferromagnetic", "kind_of_order_is_decided_in_this_method": false}, "notes_on_the_results": {"notes": ["The remaining notes are on the crystal's structure and ground state.", "The magnetic order is undecided, since the lowest states are too close to rank with confidence."]}, "run_times": {"this_property": ["r²SCAN+U single point with electric field gradients (12 atoms, 8×8×8 k-mesh, spin-polarised): 17 s on 16 vCPUs (AMD EPYC)."]}}